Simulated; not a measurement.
{"formula": "C6H16Ag2Cl4N2", "space_group": "P2_1/c", "property": "spin–orbit splittings at the band edges", "method": {"name": "r²SCAN with spin–orbit coupling", "program": "dft", "known_error": "In our tests on 11 semiconductors with no atom heavier than tellurium, r²SCAN's split-off energies were typically 5% under the measured ones (in Carrier and Wei, arXiv:cond-mat/0403409), while its gaps are usually too narrow, and its spin splittings have had only one test against measurement (Sakano et al., arXiv:1205.3005)."}, "notes": ["The bands, and so the gap, were made self-consistent with spin–orbit coupling, with no atom moved.", "The crystal has an inversion, which with time reversal keeps every level twofold, so no band's spins are split.", "Coordinates of k are in the reciprocal axes of the conventional cell.", "The remaining notes are on the crystal's structure and ground state.", "r²SCAN+rVV10 puts Cu's and Ag's filled d levels too high, so such a compound's gap is typically 0.6 to 1.1 eV too narrow, and can close."], "values": {"r²SCAN_gap_without_the_coupling_eV": 3.46, "r²SCAN_gap_with_the_coupling_eV": 3.43, "valence_top_at": "near k = (0.33, 0, 0)", "conduction_bottom_at": "Γ", "valence_spin_splitting_meV": 0, "valence_spin_splitting_coefficient_α_eV_Å": 0, "conduction_spin_splitting_meV": 0, "conduction_spin_splitting_coefficient_α_eV_Å": 0}, "structure": {"cell": {"a": 7.626, "b": 7.679, "c": 12.455, "beta": 119.13}, "sites": [["Ag", "4e", 0.0181, 0.0416, 0.3902], ["C", "4e", 0.2584, 0.0682, 0.1151], ["C", "4e", 0.4175, 0.0068, 0.0847], ["C", "4e", 0.4661, 0.6573, 0.4283], ["N", "4e", 0.3198, 0.5947, 0.4666], ["H", "4e", 0.1504, 0.1535, 0.0427], ["H", "4e", 0.1798, 0.5422, 0.6275], ["H", "4e", 0.21, 0.5184, 0.3977], ["H", "4e", 0.2542, 0.7035, 0.4812], ["H", "4e", 0.3278, 0.1415, 0.2007], ["H", "4e", 0.3822, 0.7241, 0.3405], ["H", "4e", 0.4351, 0.2509, 0.0026], ["H", "4e", 0.4795, 0.0843, 0.8455], ["Cl", "4e", 0.0516, 0.1971, 0.7751], ["Cl", "4e", 0.3112, 0.5619, 0.0946]], "relaxed_in": "r²SCAN+rVV10", "starting_structure": "a measured one from the Crystallography Open Database"}, "ground_state": {"method": "r²SCAN+rVV10", "program": "dft", "energy_above_hull_meV_per_atom": 81, "magnetic_order": "none"}, "notes_on_the_results": {"notes": ["Without the coupling, neither edge is a threefold level that lies clear of the other bands, so no split-off energy is given.", "The remaining notes are on the crystal's structure and ground state.", "Its volume ends 5% smaller than in the measured structure from which it began. The calculation leaves out thermal and zero-point expansion."]}, "run_times": {"this_property": ["r²SCAN single point, 2 runs (60 atoms): 12 s (18 k-points) and 21 s (60 k-points) on 16 vCPUs (AMD EPYC).", "r²SCAN single point with band energies, 2 runs (60 atoms, 18 k-points): 15 s (bands at 22 k-points) and 26 s (bands at 69 k-points) on 16 vCPUs (AMD EPYC).", "r²SCAN+SOC single point with band energies (60 atoms, 18 k-points, with a search for the band edges over many further k-points): 58 s on 16 vCPUs (AMD EPYC).", "Together these used 35 vCPU-minutes."]}}